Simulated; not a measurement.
{"material": "amorphous In₁₄Te₈₆", "nominal_atomic_percent": {"In": 14.0, "Te": 86.0}, "how_its_cells_were_made": "A learned potential (a NEP) cooled 6 melts of about 100 atoms (starting temperature 1200 K) at 0.7 K/ps, under 0.3 GPa, and another, PET-MAD, annealed them. VASP, in r²SCAN+rVV10 without spin, then relaxed each glass's atoms and volume at 0 K. The melts were cooled under a load, which was chosen to bring six trial glasses near their measured densities. So fast a quench leaves more disorder than a real glass has, and the composition may really crystallise or unmix.", "cell": "Number 1 of 6. One cell's values scatter about the glass's.", "atoms_in_the_cell": {"In": 14, "Te": 86}, "structure": {"method": "A learned potential's quench, last relaxed in r²SCAN+rVV10 by our DFT code.", "cubic_cell_side_angstrom": 15.264, "positions_angstrom": {"In": [[2.47, 8.62, 13.6], [8.26, 15.13, 10.79], [6.73, 4.61, 14.97], [4.01, 14.9, 10.97], [3.2, 5.05, 6.02], [8.97, 14.97, 7.26], [11.49, 8.91, 8.94], [7.5, 9.87, 2.28], [15.14, 5.98, 14.27], [14.84, 2.69, 5.86], [4.17, 10.82, 3.91], [7.82, 9.27, 8.63], [6.04, 2.1, 7.8], [2.5, 10.0, 10.29]], "Te": [[5.53, 7.62, 11.58], [1.14, 6.63, 7.09], [5.16, 4.19, 2.07], [6.79, 10.84, 4.89], [10.29, 8.64, 5.29], [9.82, 12.14, 2.5], [1.72, 6.33, 12.16], [1.1, 0.78, 1.38], [1.64, 13.82, 9.44], [0.9, 4.86, 2.81], [11.29, 0.38, 1.31], [9.06, 5.93, 12.67], [3.13, 4.61, 0.29], [3.7, 7.54, 0.64], [6.13, 14.39, 7.17], [1.73, 13.39, 1.75], [4.48, 10.18, 12.4], [4.21, 6.84, 4.06], [9.25, 12.72, 14.15], [7.07, 6.07, 5.31], [12.75, 8.05, 6.34], [14.56, 3.29, 14.72], [10.29, 0.16, 4.77], [0.48, 7.31, 1.48], [6.32, 7.41, 14.66], [11.16, 4.3, 11.89], [3.83, 2.14, 9.61], [1.96, 0.54, 7.39], [2.43, 8.85, 4.87], [14.03, 1.94, 10.64], [12.85, 6.24, 10.81], [5.2, 1.16, 1.67], [9.38, 4.77, 6.34], [12.81, 14.84, 11.45], [10.48, 9.41, 11.73], [8.94, 2.77, 4.26], [11.01, 7.31, 2.49], [10.23, 13.25, 9.07], [14.03, 0.94, 3.63], [2.79, 13.78, 13.33], [14.4, 10.33, 6.47], [0.73, 2.4, 12.57], [6.41, 0.75, 12.96], [3.45, 13.56, 3.97], [0.11, 4.36, 8.33], [12.31, 11.56, 12.09], [14.15, 10.13, 2.84], [0.58, 10.48, 14.48], [0.06, 8.44, 10.57], [5.51, 3.53, 12.6], [13.3, 14.08, 7.23], [13.02, 7.71, 13.57], [5.6, 4.98, 7.58], [9.91, 10.91, 7.35], [8.68, 2.01, 8.91], [7.94, 14.14, 3.4], [7.12, 5.01, 10.79], [2.38, 2.58, 4.95], [5.6, 13.47, 1.38], [0.4, 14.09, 5.69], [11.75, 10.03, 1.01], [6.14, 13.29, 9.77], [9.32, 6.83, 8.76], [11.54, 12.63, 4.76], [12.65, 1.54, 7.47], [3.39, 1.24, 14.85], [8.07, 10.56, 11.15], [4.82, 10.37, 1.17], [3.93, 7.68, 9.22], [8.25, 7.03, 2.47], [13.95, 10.66, 9.22], [5.37, 9.24, 7.28], [9.22, 3.44, 0.04], [10.41, 0.26, 12.66], [12.68, 4.94, 8.16], [3.03, 11.74, 8.16], [13.76, 4.94, 4.33], [8.62, 0.84, 1.03], [6.47, 13.04, 13.89], [13.8, 12.86, 3.05], [0.88, 12.02, 12.15], [12.47, 12.4, 14.78], [8.91, 9.97, 14.95], [6.35, 1.82, 4.87], [12.3, 2.94, 2.6], [11.36, 6.03, 15.1]]}}, "density": {"method": "The volume that VASP's r²SCAN+rVV10 gave after the learned potential's quench.", "known_error": "It was about 4% under the measured density in 32 chalcogenide glasses and films.", "g_per_cm3": 5.87}, "thermal_conductivity": {"method": "Calculated by the harmonic theory of Allen and Feldman, in r²SCAN+rVV10 without spin, by our plane-wave PAW DFT code. That relaxed the cell's atoms again at its volume, to 0.003 eV/Å, and found its force constants by perturbation theory, at 300 eV and Γ. They were interpolated to 4×4×4 wavevectors. The long-ranged forces of the Born charges are left out in this cell, where the filled and empty levels at that k-point, which may be a defect's, lie within 0.5 eV, and the levels there are smeared by 0.05 eV. A mode's diffusivity sums its couplings to the others by the heat flux, and we gave that sum's delta function a Gaussian's standard deviation of 0.26 meV, which is four spacings of the lower half of the modes. The modes have Bose–Einstein statistics, and the structure is frozen at every temperature. Anharmonicity, the long free paths of sound waves, any electrons' heat and a film's interfaces are left out.", "known_error": "It usually reads low, and it failed its check on changes. For about 35 chalcogenide glasses and films at room temperature, it gave a median of about 0.75 of the measured value, and 0.6 to 1.15 for eight in ten. Most bulk selenides read about 0.7, as did Ge₂Sb₂Te₅, the best-measured film, while one laboratory's films and two Te-rich glasses mostly read high. It followed the changes among bulk Ge–Ga–Se glasses, but among like tellurides it did worse than assuming none. Other temperatures are unchecked, and many such glasses soften or crystallise below 600 K.", "at_300_k_w_per_m_k": 0.146, "along_x_y_and_z_at_300_k_w_per_m_k": [0.136, 0.153, 0.149], "by_temperature_w_per_m_k": {"100 K": 0.137, "150 K": 0.142, "200 K": 0.144, "250 K": 0.145, "300 K": 0.146, "400 K": 0.146, "500 K": 0.147, "600 K": 0.147}}, "run_times": ["r²SCAN+rVV10 relaxation, perturbation theory and Allen–Feldman sums in our DFT code (100 atoms): 3,204 s on 16 vCPUs (AMD EPYC)."]}